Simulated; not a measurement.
{"formula": "Ti10Si7", "space_group": "P-31m", "property": "magnetic moments under pressure", "method": {"name": "r²SCAN, from cells of slightly less and more volume with the shape and atoms relaxed, at 0 K", "program": "dft", "known_error": "In our tests of r²SCAN on three strongly magnetic metals, the net moment's fall with pressure was within 12% of the measured one in two of them, but three times too small in YFe₂, and in 29 crystals whose d ln m/d ln V was 1 or more, another meta-GGA found no magnetic order in half, and typically differed by a factor of two in the rest."}, "caution": "The crystal's structure or ground state is in some doubt; see the notes after the results.", "structure": {"cell": {"a": 7.553, "c": 5.218}, "sites": [["Ti", "2c", "1/3", "2/3", 0], ["Ti", "2d", "1/3", "2/3", 0.5], ["Ti", "6k", 0.2656, 0, 0.2624], ["Si", "1a", 0, 0, 0], ["Si", "6k", 0.3902, 0, 0.7559]], "relaxed_in": "r²SCAN", "starting_structure": "a guess, made by putting other elements into a known structure and scaling its cell"}, "values": {"log_moment_slope_with_log_volume": 3.14, "hydrostatic_bulk_modulus_GPa": 147}, "ground_state": {"method": "r²SCAN", "program": "dft", "energy_above_hull_meV_per_atom": 34, "magnetic_order": "antiferromagnetic"}, "notes_on_the_results": {"notes": ["With 2% less and more volume (steps of 0.02 in ln V), and the shape and atoms relaxed, in the same magnetic order, the pressure changes by +3.05 and −2.81 GPa, which is a bulk modulus of 147 GPa. Each 1% of volume changes a by 0.31% and c by 0.38%.", "The integral of the spin density's size, which is 0.06 μB per atom, changes by −6.29% when squeezed and by +6.28% when stretched, so d ln m/d ln V is 3.14.", "The remaining notes are on the crystal's structure and ground state.", "Only some starts reach its moments, and DFT often gives such a metal moments that the real one lacks, so this one's may not be real."]}, "run_times": {"this_property": ["r²SCAN relaxation in a fixed cell, 5 runs (34 atoms, 245 k-points, spin-polarised): from 88 s (2 steps) to 2.0 min (3 steps) on 16 vCPUs (AMD EPYC), summing to 9.0 min."]}}